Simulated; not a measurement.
{"formula": "InAsS4", "space_group": "I-4", "property": "Pockels effect", "method": {"name": "r²SCAN perturbation theory for χ⁽²⁾, the Raman tensors and the Born charges, and r²SCAN+rVV10 finite displacements for the vibrations at Γ, in a clamped cell at 0 K and at low optical frequency", "program": "The DFT code, with our own scripts for combining those by Veithen, Gonze and Ghosez's formula", "known_error": "In our tests on ten bulk crystals with gaps over 1.5 eV in r²SCAN, a main entry was typically 16% from the measured one and 0.6 to 1.3 times it, but three or four times off against films of AlN and GaN, and other entries were rougher."}, "notes": ["r is in Voigt's notation, with x, y and z along a, b and c. Symmetry gives the entries that aren't listed, and all change sign in the inverted crystal.", "Each largest value is over all polarisations of the light and directions of the field. The field's sense, which isn't given, is the one that makes r positive, and its parts' signs follow that.", "A field E changes the refractive index n by −n³rE/2.", "The remaining notes are on the crystal's structure and ground state.", "The gap in r²SCAN+rVV10 is typically 20 to 30% too narrow, by our tests."], "values": {"largest_r_pm_per_V": 8.61, "largest_n3r_pm_per_V": 112, "largest_n3r_over_the_permittivity_along_the_field_pm_per_V": 13.1, "of_the_largest_r": {"light_polarised": "at θ = 51° from z and φ = 29° from x", "field": "at θ = 63° from z and φ = 29° from x", "electrons_part_pm_per_V": 5.66, "ions_part_pm_per_V": 2.95, "clamped_permittivity_along_the_field": 8.75, "vibrations_that_give_most": [{"frequency_cm-1": 79, "part_pm_per_V": 2.51, "kinetic_energy": "76% on S and 20% on In"}, {"frequency_cm-1": 411, "part_pm_per_V": -0.42, "kinetic_energy": "66% on S and 34% on As"}]}, "of_the_largest_n3r_over_the_permittivity": {"light_polarised": "at θ = 47° from z and φ = 28° from x", "field": "at θ = 74° from z and φ = 30° from x", "refractive_index": 2.356, "r_pm_per_V": 8.47, "electrons_part_pm_per_V": 5.43, "ions_part_pm_per_V": 3.04, "clamped_permittivity_along_the_field": 8.47, "vibrations_that_give_most": [{"frequency_cm-1": 79, "part_pm_per_V": 2.75, "kinetic_energy": "76% on S and 20% on In"}, {"frequency_cm-1": 411, "part_pm_per_V": -0.46, "kinetic_energy": "66% on S and 34% on As"}]}, "r_pm_per_V": {"r41": 6.66, "r63": 5.4, "r51": 4.16, "r13": 3.5}, "electrons_parts_pm_per_V": {"r41": 4.07, "r63": 4.3, "r51": 2.69, "r13": 2.85}, "ions_parts_pm_per_V": {"r41": 2.59, "r63": 1.09, "r51": 1.47, "r13": 0.64}, "refractive_indices_for_light_polarised": {"across c": 2.325, "along c": 2.392}}, "structure": {"cell": {"a": 5.703, "c": 9.33}, "sites": [["In", "2a", 0, 0, 0], ["As", "2c", 0, 0.5, 0.25], ["S", "8g", 0.2063, 0.2518, 0.3744]], "relaxed_in": "r²SCAN+rVV10", "starting_structure": "a calculated one from the Alexandria database"}, "ground_state": {"method": "r²SCAN+rVV10", "program": "dft", "energy_above_hull_meV_per_atom": 84, "magnetic_order": "none"}, "notes_on_the_results": {"notes": ["The electrons' response keeps r²SCAN's own gap, which is about 2.2 eV on its k-mesh, though a mesh can miss the band edges. The cell is clamped, as above its acoustic resonances, so the part that a piezoelectric strain adds is left out.", "The product n³r is largest for about the same light and field as r."]}, "run_times": {"this_property": ["r²SCAN DFPT Raman tensors and χ⁽²⁾ with their ground state (6 atoms, 4×4×4 k-mesh, 6×6×6 k-mesh for the density and further k-points of its own for the field's response): 40 s on 16 vCPUs (AMD EPYC).", "r²SCAN+rVV10 finite-difference Γ-point phonons with their ground state (6 atoms, 5×5×5 k-mesh): 37 s on 16 vCPUs (AMD EPYC).", "r²SCAN DFPT permittivity and Born charges with their ground state (6 atoms, 5×5×5 k-mesh, further k-points of its own for the field's response): 16 s on 4 vCPUs (Intel Xeon 6975P-C).", "Together these used 22 vCPU-minutes."]}}